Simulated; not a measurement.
{"material": "amorphous SiO₂/largely crystalline HfO₂ with an oxide layer of 75% Sm and 25% Ta", "family": "dipole layers between amorphous silica and largely crystalline hafnia", "design": {"dopant": "Sm", "codopant": "Ta", "share": 25}, "added_cations_1e14_per_cm2": {"Sm": 5.44, "Ta": 1.81}, "method": "Learned potentials made this structure. NEP89 quenched the two films, and PET-MAD relaxed them, and then, with every mass set to 25 u, melted the middle of the stack at 5000 K, held it at 3200 K for 4.5 ps, cooled it to 1400 K in 9 ps and then to 100 K, and relaxed it. r²SCAN in our DFT code at 500 eV (PAW, Γ point, dipole correction) then relaxed it for up to 12 steps, towards 0.12 eV/Å. Atoms tagged 0 stayed where the potentials put them, and those tagged 2 moved as one body. The undoped stacks' and crystalline oxides' values were calculated beforehand in our DFT code, with the same PAW files. A threshold shift is the vacuum step of a blank, which is the same stack with a layer of HfO₂, less this stack's. The learned potential is poor for open 4f shells, so it melted Y in place of Sm, and only the DFT relaxation tells the two apart. There Sm is trivalent, with its 4f electrons held in the core, so their levels are left out of the gap.", "check_against_measurements": "This method missed its check: for six elements, differences between mean shifts were 0.32 V off, where 0.25 was allowed and predicting no change gives 0.44. That supports a large change's direction, and not its size. The other quantities are unchecked. No measured shift was compared for Sm.", "limits": "There is no silicon channel, gate metal or fixed charge, and the layer was put at the interface by hand. The potentials have no explicit long-range electrostatics. PET-MAD's energies favour large dipoles more than r²SCAN's do, so it probably exaggerates differences between layers. The slab's free faces can set its gap. The melt's height is fixed by an assumed volume for each oxide, which the added thickness mostly repeats.", "note": "This is one small glass. Its step scatters from glass to glass by 0.6 to 1.2 V, depending on the layer, so only the mean of many is a prediction. A state's shares are as our DFT code divides it among the atoms, and another division would give other shares.", "caution": "Some of these results are doubtful; see the notes after them.", "zero_of_the_shifts": "The blank only adds HfO₂ to HfO₂, which should shift nothing, yet its vacuum step lies 0.26 ± 0.05 V from that of the stack with no layer, for an unknown cause. So the zero of these shifts is unsure by about that much, and those from the blank were mostly more negative than the measured ones.", "threshold_shift_of_all_cells_V": {"mean": -0.351, "standard_error": 0.07, "cells": 128, "mean_from_the_stack_with_no_layer": -0.087}, "r2SCAN": {"vacuum_step_hafnia_less_silica_eV": -0.216, "slab_gap_eV": 4.08, "highest_filled_state_shares": {"O": 0.95, "Si": 0.0, "Hf": 0.05, "Sm": 0.0, "Ta": 0.0}, "lowest_empty_state_shares": {"O": 0.58, "Si": 0.07, "Hf": 0.02, "Sm": 0.14, "Ta": 0.19}, "threshold_shift_V": -1.474, "largest_force_left_eV_per_angstrom": 0.113, "dopants": {"Sm": {"effective_coordination_number": 5.15, "oxygen_bond_angstrom": 2.325, "share_of_its_oxygens_on_Si": 0.25, "share_of_its_oxygens_on_Hf": 0.5}, "Ta": {"effective_coordination_number": 4.6, "oxygen_bond_angstrom": 1.918, "share_of_its_oxygens_on_Si": 0.1, "share_of_its_oxygens_on_Hf": 0.4}}, "Si_O_Si_bridges": 46, "oxygens_on_one_Si": 4, "O_O_bonds": 0}, "structure_from_the_learned_potentials": {"cell_angstrom": [10.5, 10.5, 29.0], "elements": "O O O O O O O O O Si O O Si Si O Si Si Si O O O O O O O Si O O O O O Si O O O O O O O O O O Si Si Si O Si O O O Si O O O Si Si O O Si Si Si O Si O Si Si O O Si O Si Si O Hf O O O O O O O Hf Hf O O O Hf Hf O Hf O O O Hf Hf O Hf O O O Hf O O O O O O Hf O O O O Hf O O Hf O Hf Hf O O O O Hf O Hf O O O O O Hf O Hf Hf O Hf Hf O Hf O Hf O O Sm Sm O Ta O O Sm O Ta O Sm O O O O O O O Sm Sm O O", "tags": "1001000100101011101011011101100011011110001100100000001011101111101100002221211212211121211222111111121212112122211111221221121112222212212221221111111111111111111111", "positions_angstrom": [[2.144, 2.365, 10.155], [7.977, 2.748, 6.653], [0.426, 9.484, 7.236], [2.64, 9.631, 12.406], [2.584, 2.646, 5.526], [4.185, 0.449, 5.987], [9.515, 9.741, 5.049], [1.353, 5.719, 9.46], [2.039, 4.202, 7.552], [7.746, 1.691, 7.849], [7.117, 0.243, 18.41], [6.371, 1.012, 7.392], [2.594, 1.065, 9.268], [0.568, 9.525, 5.609], [5.622, 4.444, 12.635], [5.306, 5.077, 9.497], [1.359, 6.079, 11.022], [9.56, 9.828, 8.023], [6.433, 10.27, 10.117], [1.297, 8.131, 5.112], [8.518, 6.223, 9.869], [4.21, 0.833, 9.372], [8.597, 4.931, 5.412], [8.658, 8.244, 11.6], [7.542, 2.085, 9.427], [2.235, 3.156, 11.621], [0.085, 3.268, 6.024], [7.712, 5.98, 12.35], [5.629, 6.152, 10.705], [8.351, 9.051, 7.268], [9.152, 0.88, 7.853], [5.559, 10.349, 6.645], [3.676, 2.711, 12.284], [10.368, 6.164, 11.67], [2.138, 6.81, 7.288], [1.986, 10.165, 9.914], [9.686, 9.488, 9.593], [6.252, 1.99, 11.736], [2.208, 4.816, 11.626], [9.245, 4.48, 7.996], [2.243, 1.184, 7.678], [7.773, 6.522, 7.363], [8.83, 6.629, 11.395], [2.703, 9.039, 10.889], [9.147, 3.828, 6.487], [1.614, 5.299, 5.229], [5.126, 3.196, 11.745], [8.038, 7.598, 5.026], [1.598, 0.23, 5.276], [6.657, 4.666, 8.623], [1.607, 3.85, 6.034], [4.051, 5.562, 8.546], [10.165, 6.702, 6.392], [6.602, 9.758, 5.505], [7.112, 1.136, 10.665], [1.216, 6.734, 5.952], [1.014, 2.699, 12.537], [5.475, 6.996, 13.441], [5.02, 9.914, 9.388], [2.69, 1.112, 6.109], [6.052, 6.003, 12.329], [0.058, 9.948, 12.163], [9.321, 9.622, 11.146], [4.209, 8.868, 10.319], [1.264, 9.441, 13.255], [8.066, 5.465, 8.543], [4.88, 3.683, 10.216], [8.478, 0.544, 11.436], [8.619, 6.443, 5.99], [5.19, 9.317, 7.877], [2.451, 5.576, 8.3], [8.099, 9.102, 5.656], [5.544, 3.898, 22.156], [4.074, 7.398, 23.544], [2.778, 2.151, 23.919], [4.189, 5.62, 19.749], [5.221, 9.148, 23.969], [6.919, 5.656, 20.33], [9.436, 2.15, 20.106], [8.073, 3.9, 21.966], [5.445, 5.721, 16.366], [6.66, 5.648, 22.447], [1.41, 2.151, 22.444], [7.701, 2.02, 16.905], [9.433, 5.615, 20.107], [4.247, 2.191, 20.054], [1.411, 9.15, 22.442], [0.309, 5.658, 18.598], [10.472, 2.148, 23.97], [3.182, 0.394, 19.815], [0.441, 1.789, 16.493], [2.779, 9.153, 23.916], [2.778, 5.654, 23.918], [4.074, 0.398, 23.546], [8.296, 3.92, 19.855], [2.998, 9.24, 15.817], [3.047, 3.876, 19.697], [6.449, 9.106, 16.436], [4.226, 9.126, 20.026], [9.699, 7.444, 18.413], [5.742, 9.132, 18.553], [2.824, 7.4, 21.959], [0.997, 8.023, 13.865], [5.219, 5.647, 23.969], [9.31, 3.325, 14.512], [8.028, 5.651, 23.923], [6.922, 2.117, 20.297], [5.761, 2.127, 18.642], [0.294, 3.901, 22.157], [1.722, 7.393, 18.23], [0.295, 7.4, 22.156], [10.472, 9.15, 23.969], [9.325, 7.4, 23.549], [6.876, 3.968, 18.42], [9.731, 0.336, 18.376], [5.727, 5.695, 18.395], [1.721, 9.164, 20.248], [0.377, 9.083, 18.67], [4.073, 3.897, 23.547], [8.074, 0.4, 21.965], [0.122, 5.772, 16.549], [8.03, 2.152, 23.924], [8.076, 7.399, 21.965], [0.336, 2.157, 18.584], [1.699, 5.625, 20.224], [6.661, 2.15, 22.449], [1.878, 0.331, 18.181], [9.459, 9.138, 20.203], [4.428, 3.645, 17.988], [2.824, 0.4, 21.96], [5.546, 0.4, 22.157], [9.327, 0.398, 23.548], [0.295, 0.4, 22.153], [1.409, 5.651, 22.443], [3.106, 7.407, 19.726], [5.221, 2.149, 23.974], [6.662, 9.149, 22.446], [8.387, 0.363, 19.963], [5.548, 7.399, 22.156], [9.324, 3.899, 23.551], [8.03, 9.152, 23.922], [8.287, 7.368, 19.907], [2.821, 3.9, 21.962], [10.471, 5.65, 23.972], [4.216, 3.944, 15.775], [8.368, 10.279, 16.596], [1.697, 2.127, 20.183], [1.968, 0.346, 16.16], [2.503, 5.192, 15.352], [1.079, 0.213, 14.289], [0.772, 3.924, 15.783], [9.709, 3.858, 18.277], [7.699, 2.524, 15.172], [2.01, 7.578, 11.035], [5.074, 7.722, 15.546], [6.91, 9.113, 20.321], [5.984, 3.023, 14.833], [8.201, 0.815, 14.535], [3.006, 1.83, 15.818], [6.952, 7.345, 18.405], [0.291, 9.312, 16.569], [4.618, 0.431, 18.275], [1.432, 7.368, 15.869], [10.023, 1.479, 13.288], [4.438, 7.57, 18.019], [1.685, 3.885, 18.154]]}, "structure_after_r2SCAN": {"cell_angstrom": [10.5, 10.5, 29.0], "elements": "O O O O O O O O O Si O O Si Si O Si Si Si O O O O O O O Si O O O O O Si O O O O O O O O O O Si Si Si O Si O O O Si O O O Si Si O O Si Si Si O Si O Si Si O O Si O Si Si O Hf O O O O O O O Hf Hf O O O Hf Hf O Hf O O O Hf Hf O Hf O O O Hf O O O O O O Hf O O O O Hf O O Hf O Hf Hf O O O O Hf O Hf O O O O O Hf O Hf Hf O Hf Hf O Hf O Hf O O Sm Sm O Ta O O Sm O Ta O Sm O O O O O O O Sm Sm O O", "tags": "1001000100101011101011011101100011011110001100100000001011101111101100002221211212211121211222111111121212112122211111221221121112222212212221221111111111111111111111", "positions_angstrom": [[2.077, 2.237, 10.222], [7.977, 2.748, 6.653], [0.426, 9.484, 7.236], [2.634, 9.492, 12.366], [2.584, 2.646, 5.526], [4.185, 0.449, 5.987], [9.515, 9.741, 5.049], [1.326, 5.651, 9.435], [2.039, 4.202, 7.552], [7.746, 1.691, 7.849], [7.072, -0.221, 18.392], [6.371, 1.012, 7.392], [2.58, 0.994, 9.277], [0.568, 9.525, 5.609], [5.668, 4.335, 12.583], [5.296, 5.029, 9.489], [1.363, 5.987, 11.003], [9.56, 9.828, 8.023], [6.462, 10.213, 10.06], [1.297, 8.131, 5.112], [8.532, 6.213, 9.853], [4.2, 0.794, 9.394], [8.597, 4.931, 5.412], [8.597, 8.157, 11.593], [7.562, 2.063, 9.43], [2.226, 3.055, 11.68], [0.085, 3.268, 6.024], [7.745, 5.843, 12.324], [5.646, 6.087, 10.685], [8.351, 9.051, 7.268], [9.152, 0.88, 7.853], [5.559, 10.349, 6.645], [3.696, 2.622, 12.265], [10.37, 6.086, 11.638], [2.138, 6.81, 7.288], [2.006, 10.051, 9.854], [9.67, 9.392, 9.557], [6.249, 1.888, 11.687], [2.191, 4.71, 11.592], [9.245, 4.48, 7.996], [2.243, 1.184, 7.678], [7.773, 6.522, 7.363], [8.835, 6.55, 11.391], [2.724, 8.933, 10.845], [9.147, 3.828, 6.487], [1.614, 5.299, 5.229], [5.138, 3.102, 11.712], [8.038, 7.598, 5.026], [1.598, 0.23, 5.276], [6.657, 4.666, 8.623], [1.607, 3.85, 6.034], [4.051, 5.562, 8.546], [10.165, 6.702, 6.392], [6.602, 9.758, 5.505], [7.132, 1.065, 10.632], [1.216, 6.734, 5.952], [1.087, 2.636, 12.719], [5.481, 6.87, 13.363], [5.02, 9.881, 9.392], [2.69, 1.112, 6.109], [6.086, 5.886, 12.286], [0.086, 9.743, 12.052], [9.302, 9.497, 11.103], [4.244, 8.804, 10.306], [1.247, 9.191, 13.174], [8.066, 5.465, 8.543], [4.876, 3.62, 10.185], [8.495, 0.44, 11.382], [8.619, 6.443, 5.99], [5.19, 9.317, 7.877], [2.451, 5.576, 8.3], [8.099, 9.102, 5.656], [5.49, 3.416, 22.115], [4.02, 6.917, 23.502], [2.725, 1.67, 23.877], [4.123, 5.155, 19.708], [5.167, 8.666, 23.928], [6.863, 5.187, 20.283], [9.384, 1.694, 20.082], [8.02, 3.418, 21.925], [5.457, 5.255, 16.335], [6.607, 5.166, 22.406], [1.356, 1.669, 22.402], [7.286, 1.582, 16.802], [9.379, 5.156, 20.055], [4.187, 1.726, 20.018], [1.357, 8.668, 22.4], [0.248, 5.193, 18.551], [10.418, 1.666, 23.929], [3.132, -0.061, 19.785], [0.21, 1.285, 16.442], [2.726, 8.671, 23.875], [2.724, 5.172, 23.876], [4.02, -0.084, 23.505], [8.239, 3.46, 19.824], [2.893, 8.909, 15.767], [2.991, 3.402, 19.651], [6.376, 8.69, 16.44], [4.168, 8.659, 20.006], [9.631, 6.988, 18.348], [5.686, 8.676, 18.549], [2.77, 6.918, 21.918], [0.988, 7.736, 13.684], [5.165, 5.166, 23.928], [9.122, 3.006, 14.511], [7.975, 5.169, 23.882], [6.868, 1.64, 20.249], [5.721, 1.659, 18.591], [0.24, 3.419, 22.116], [1.652, 6.939, 18.188], [0.241, 6.919, 22.115], [10.419, 8.668, 23.928], [9.271, 6.918, 23.508], [6.827, 3.508, 18.396], [9.681, -0.117, 18.378], [5.675, 5.221, 18.373], [1.664, 8.7, 20.195], [0.31, 8.615, 18.648], [4.019, 3.416, 23.506], [8.02, -0.082, 21.923], [0.061, 5.309, 16.504], [7.976, 1.67, 23.883], [8.022, 6.917, 21.924], [0.259, 1.704, 18.573], [1.638, 5.147, 20.165], [6.608, 1.668, 22.408], [1.808, -0.08, 18.143], [9.412, 8.659, 20.167], [4.37, 3.187, 17.961], [2.77, -0.082, 21.919], [5.492, -0.082, 22.116], [9.273, -0.084, 23.506], [0.242, -0.082, 22.112], [1.355, 5.17, 22.402], [3.044, 6.942, 19.685], [5.167, 1.667, 23.932], [6.608, 8.668, 22.405], [8.331, -0.105, 19.937], [5.494, 6.917, 22.115], [9.27, 3.417, 23.509], [7.976, 8.67, 23.881], [8.229, 6.901, 19.863], [2.768, 3.418, 21.921], [10.417, 5.168, 23.93], [4.161, 3.5, 15.688], [8.343, 9.845, 16.505], [1.637, 1.662, 20.145], [1.816, -0.05, 16.154], [2.502, 4.898, 15.256], [0.99, -0.11, 14.248], [0.75, 3.444, 15.692], [9.635, 3.391, 18.237], [7.514, 2.136, 15.085], [2.065, 7.459, 10.965], [4.958, 7.331, 15.542], [6.863, 8.644, 20.285], [5.859, 2.558, 14.489], [8.111, 0.473, 14.435], [2.756, 1.52, 15.786], [6.883, 6.882, 18.37], [0.224, 8.921, 16.521], [4.558, -0.038, 18.248], [1.376, 6.939, 15.76], [9.978, 1.272, 13.248], [4.362, 7.114, 17.989], [1.62, 3.408, 18.091]]}, "notes_on_the_results": {"known_limit": "Where our DFT code holds a lanthanide's 4f shell in the core, it uses pslibrary's PAW files with an added f projector. That projector was set by agreement with VASP, so a repeat in VASP isn't wholly independent. "}, "run_times": ["melt and quench of 2 cells with the learned potential PET-MAD, 64 runs (166 atoms): 3,091 to 5,809 s each on 4 vCPUs (AMD EPYC, Intel Xeon).", "r²SCAN relaxation in our DFT code, 128 runs (166 atoms): 147 to 1,119 s each on 16 vCPUs (AMD EPYC, Intel Xeon).", "HSE06 single point in our DFT code, 4 runs (166 atoms): 480 to 665 s each on 16 vCPUs (AMD EPYC)."]}